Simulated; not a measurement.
{"formula": "V6FeGe", "space_group": "Pm-3", "property": "magnetic moments under pressure", "method": {"name": "r²SCAN, from cells of slightly less and more volume with the shape and atoms relaxed, at 0 K", "program": "dft", "known_error": "In our tests of r²SCAN on three strongly magnetic metals, the net moment's fall with pressure was within 12% of the measured one in two of them, but three times too small in YFe₂, and in 29 crystals whose d ln m/d ln V was 1 or more, another meta-GGA found no magnetic order in half, and typically differed by a factor of two in the rest."}, "notes": ["The remaining notes are on the crystal's structure and ground state.", "r²SCAN puts the magnetic metals Cr, Fe and Co too low in energy beside many of their compounds, so one that has been made can seem unstable, most of all where that element is among its competing phases.", "r²SCAN can give a metal moments that are too large, or that the real one lacks, and can choose the wrong order."], "structure": {"cell": {"a": 4.692}, "sites": [["V", "6f", 0.2427, 0, 0.5], ["Fe", "1a", 0, 0, 0], ["Ge", "1b", 0.5, 0.5, 0.5]], "relaxed_in": "r²SCAN", "starting_structure": "a calculated one from the Alexandria database"}, "values": {"log_moment_slope_with_log_volume": 4.47, "hydrostatic_bulk_modulus_GPa": 186}, "ground_state": {"method": "r²SCAN", "program": "dft", "energy_above_hull_meV_per_atom": 23, "magnetic_order": "antiferromagnetic"}, "notes_on_the_results": {"notes": ["With 2% less and more volume (steps of 0.02 in ln V), and the shape and atoms relaxed, in the same magnetic order, the pressure changes by +3.86 and −3.56 GPa, which is a bulk modulus of 186 GPa.", "The integral of the spin density's size, which is 0.31 μB per atom, changes by −9.45% when squeezed and by +8.44% when stretched, so d ln m/d ln V is 4.47."]}, "run_times": {"this_property": ["r²SCAN relaxation in a fixed cell, 3 runs (16 atoms, 432 k-points, spin-polarised): from 17 s to 22 s (both of those: 2 steps) on 16 vCPUs (AMD EPYC), summing to 59 s."]}}